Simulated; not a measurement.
{"formula": "Li2SrThSe4", "space_group": "P2/m", "property": "electric field gradients and quadrupole couplings", "method": {"name": "r²SCAN+rVV10", "program": "dft", "known_error": "In our tests on 74 crystals, 83 quadrupole couplings of various elements lay typically 10% from the measured ones, and within 25% four times in five, though small ones can be far off."}, "notes": ["The gradients are for atoms at rest. Vzz is the tensor's principal value of largest size. A coupling is the size of eQVzz/h, for the isotope's tabulated quadrupole moment Q (Stone, IAEA, INDC(NDS)-0833, 2021). A site's number counts its element's sites in the structure's order.", "Spin–orbit coupling is left out, which can move the gradients at and beside Th. In our tests it moved some heavy elements' by next to nothing, and Bi's in Bi₂Se₃ by over half.", "We haven't compared a gradient at Th with measurement, so the known error doesn't cover it.", "The remaining notes are on the crystal's structure and ground state.", "The gap in r²SCAN+rVV10 is typically 20 to 30% too narrow, by our tests."], "caution": "Some of these results are doubtful; see the notes after them.", "structure": {"cell": {"a": 6.883, "b": 4.263, "c": 7.371, "beta": 110.11}, "sites": [["Li", "1a", 0, 0, 0], ["Li", "1f", 0, 0.5, 0.5], ["Sr", "1e", 0.5, 0.5, 0], ["Th", "1g", 0.5, 0, 0.5], ["Se", "2m", 0.2394, 0, 0.7316], ["Se", "2n", 0.2396, 0.5, 0.2612]], "relaxed_in": "r²SCAN+rVV10", "starting_structure": "a calculated one from the Alexandria database"}, "values": {"sites": {"Li1": {"Vzz_1e21_V_per_m2": -0.044, "asymmetry": 0.65, "Vzz_axis": "at 71° to its shortest bond (to Se)", "isotope": "7Li", "quadrupole_coupling_size_MHz": 0.042, "highest_NQR_line_MHz": 0.023}, "Li2": {"Vzz_1e21_V_per_m2": -0.021, "asymmetry": 0.9, "Vzz_axis": "along b", "isotope": "7Li", "quadrupole_coupling_size_MHz": 0.02, "highest_NQR_line_MHz": 0.011}, "Sr": {"Vzz_1e21_V_per_m2": 2.32, "asymmetry": 0.35, "isotope": "87Sr", "quadrupole_coupling_size_MHz": 17.1, "highest_NQR_line_MHz": 2.82}, "Th": {"Vzz_1e21_V_per_m2": -15.3, "asymmetry": 0.73, "isotope": "229Th", "quadrupole_coupling_size_MHz": 1153, "highest_NQR_line_MHz": 319}, "Se1": {"Vzz_1e21_V_per_m2": -0.69, "asymmetry": 0.4}, "Se2": {"Vzz_1e21_V_per_m2": -3.73, "asymmetry": 0.04}}}, "ground_state": {"method": "r²SCAN+rVV10", "program": "dft", "energy_above_hull_meV_per_atom": 62, "magnetic_order": "none"}, "notes_on_the_results": {"notes": ["Where the asymmetry is near 1, Vzz's sign and axis say little."]}, "run_times": {"this_property": ["r²SCAN+rVV10 single point with electric field gradients (8 atoms, 200 k-points): 25 s on 4 vCPUs (Intel Xeon)."]}}